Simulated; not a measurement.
{"formula": "MgB2C2", "space_group": "Cmce", "property": "vacancy", "of": {"defect": "C vacancy", "site": ["C", "8f", 0, 0.0795, 0.7696], "charge": 0}, "method": {"name": "r²SCAN supercell, relaxed in a fixed cell", "program": "dft", "known_error": "In 25 pure metals the vacancy's energy was 0.3 eV from the measured one on average and up to 1.1 eV off, and five vacancies other than O's in compounds with a gap were 0.2 to 1.1 eV too low; no alloy or metallic compound was checked, and of magnetic compounds only two oxides, whose O vacancies were 0.3 and 0.9 eV too high."}, "notes": ["It is in a supercell of 120 atoms that repeats every 10.3 Å.", "In the compound the chemical potential of C is at most its element's, and wherever it is lower, the vacancy costs less by as much.", "Only the neutral defect was calculated, though in a crystal with a gap a charged one may cost less.", "An element's sites are numbered in the order in which the structure lists them.", "The remaining notes are on the crystal's structure and ground state.", "The gap in r²SCAN is typically 20 to 30% too narrow, by our tests."], "values": {"formation_energy_with_its_atom_put_in_its_element_eV": 3.85, "the_same_with_no_atom_moved_eV": 4.31, "element_as": "graphite (space group P6_3/mmc)", "change_of_net_moment_muB": 0.0}, "structure": {"cell": {"a": 10.881, "b": 9.429, "c": 7.413}, "sites": [["Mg", "8d", 0.1523, 0, 0], ["Mg", "8f", 0, 0.221, 0.4893], ["B", "8e", 0.25, 0.0941, 0.25], ["B", "8f", 0, 0.0883, 0.2242], ["B", "16g", 0.1278, 0.1592, 0.7448], ["C", "8e", 0.25, 0.4267, 0.25], ["C", "8f", 0, 0.0795, 0.7696], ["C", "16g", 0.1245, 0.1746, 0.2238]], "relaxed_in": "r²SCAN", "starting_structure": "a calculated one from the Materials Project"}, "ground_state": {"method": "r²SCAN", "program": "dft", "energy_above_hull_meV_per_atom": 0, "magnetic_order": "none"}, "notes_on_the_results": {"notes": ["Of the sites that DFT relaxed, the cheapest is C2.", "Relaxing moves the nearest atoms: 3 B by between 0.01 Å inwards and 0.11 Å outwards.", "The crystal's gap in r²SCAN is 1.30 eV, and the vacancy leaves 2.0 electrons in it, about 0.7 eV above the valence band.", "A learned potential (PET-OMat) gave DFT its first guesses, and found no other low minimum by pushing the atoms around this vacancy. Also relaxed: C3, 0.48 eV higher (its largest move is C's 0.07 Å and its highest filled level lies about 0.8 eV above the valence band); C1, 0.61 eV higher (its largest move is B's 0.33 Å and its highest filled level lies about 0.9 eV above the valence band)."]}, "run_times": {"this_property": ["The learned potential PET-OMat, relaxations of a supercell with a vacancy (119 atoms, 3 defect positions): 86 s on 16 vCPUs (Intel Xeon).", "r²SCAN relaxation in a fixed cell, 5 runs (9 k-points): from 28 s (120 atoms, 4 steps) to 38 s (119 atoms, 7 steps) on 16 vCPUs (AMD EPYC), summing to 2.8 min.", "r²SCAN single point, 12 runs (119 atoms): from 22 s (9 k-points) to 50 s (9 k-points, spin-polarised) on 16 vCPUs, summing to 7.5 min.", "r²SCAN single point, 2 runs (40 atoms): 15 s (27 k-points) and 19 s (54 k-points) on 4 vCPUs (AMD EPYC).", "Together these used 3.2 vCPU-hours.", "Its runs, timed or not, include those on the perfect crystal, but not any shared ones behind its element's energy."]}}